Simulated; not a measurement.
{"formula": "SnS2", "space_group": "P6_3mc", "property": "point defect", "of": {"defect": "Sn on S's site", "site": ["S", "2a", 0, 0, 0.1227]}, "method": {"name": "r²SCAN+rVV10 supercell at one k-point, searched from several starting structures in PBEsol, corrected for its size, and set against HSE06's band edges", "program": "VASP 6.6.1, with our DFT code for the band edges and the permittivity, and pydefect 0.10.1 for the correction", "known_error": "This sort of defect wasn't checked systematically, but donors' levels deeper than 0.1 eV were 0.4 eV from measured ones on average, and anion vacancies' 0.6 eV; formation energies were 0.5 eV off for Schottky and Frenkel pairs, nearly all in halides, and a like calculation of neutral oxygen vacancies was 0.8 eV off."}, "notes": ["Charges from +4 to −2 were calculated, in a supercell of 54 atoms whose images lie 11.0 Å apart. There, at one mean-value k-point, away from Γ, VASP relaxed 20 defect structures with PBEsol, and then, with r²SCAN+rVV10, the best at each charge that the defect held. A relaxation stops, often at its first step in the second functional, once it is predicted to gain under 4 meV more in the first or 8 meV in the second, and that gain is counted. One that runs out of steps may have up to 50 meV left. The size correction (after Kumagai and Oba) uses a static permittivity of 5.5 to 16.8 by axis. Of two sites it is on the one that is lowest at a charge of −2, by 0.17 eV in PBEsol. Its other charges were started only there, and on another site its levels may differ.", "The remaining notes are on the crystal's structure and ground state.", "The gap in r²SCAN+rVV10 is typically 20 to 30% too narrow, by our tests."], "caution": "Some of these results are doubtful; see the notes after them.", "values": {"host_band_gap_eV": 2.15, "stable_charges": [4, 2, 0], "further_charges_may_be_stable": true, "transition_levels": [{"charges": "+4/+2", "above_valence_band_eV": 1.47, "below_conduction_band_eV": 0.68}, {"charges": "+2/0", "above_valence_band_eV": null, "below_conduction_band_eV": null}], "formation_energy_with_fermi_level_at_valence_band_top_eV": {"+4": -4.16, "+3": -2.65, "+2": -1.22, "+1": 0.69, "0": null}, "formation_energy_with_fermi_level_in_mid_gap_eV": null, "growth_for_these_energies": {"favours_the_defect": "most", "chemical_potentials_from_elements_at_0_K_eV": {"Sn": -0.53, "S": -0.52}, "in_equilibrium_with": ["solid Sn₂S₃ from the Materials Project"]}, "opposite_growth": {"chemical_potentials_from_elements_at_0_K_eV": {"Sn": -1.56, "S": 0.0}, "in_equilibrium_with": ["elemental S"], "adds_to_formation_energy_eV": 1.55}, "capture_of_a_carrier": {"charge_before": 2, "captures": "hole", "zero_phonon_line_eV": 1.43, "relaxation_energy_eV": 0.48, "mean_phonon_energy_meV": 24, "huang_rhys_factor": 19.8, "classical_barrier_to_nonradiative_capture_eV": 0.46, "emission_peak_if_radiative_eV": 0.95, "emission_width_at_300_K_eV": 0.39}}, "structure": {"cell": {"a": 3.661, "c": 11.943}, "sites": [["Sn", "2b", "1/3", "2/3", 0], ["S", "2a", 0, 0, 0.1227], ["S", "2b", "1/3", "2/3", 0.3774]], "relaxed_in": "r²SCAN+rVV10", "starting_structure": "a calculated one from the Materials Project"}, "ground_state": {"method": "r²SCAN+rVV10", "program": "our DFT code", "energy_above_hull_meV_per_atom": 0, "magnetic_order": "none"}, "notes_on_the_results": {"notes": ["Aligned by the mean electrostatic potential, HSE06's valence-band top lies 0.39 eV below r²SCAN+rVV10's, and its conduction-band bottom 0.19 eV above r²SCAN+rVV10's, whose gap is 1.57 eV with the supercell's settings. These values leave out spin–orbit coupling, which hardly changes the ground state's gap. Unless it is said below, a deep level stays put while those edges move, so its depth changes by that edge's shift.", "The level (+4/+2) takes more than one electron at once, but there the charge +3 lies 0.04 eV higher, so near that a negative U isn't shown. No negative state was found to be stable in the gap (though the crossing (0/−2) lies only 0.28 eV inside the conduction band).", "At a charge of 0, it has 3 S at 2.84 to 2.92 Å and 2 Sn at 3.05 Å, where S had 3 Sn at 2.57 Å (of which 1 Sn is now 3.74 Å away), and lies 1.0 Å off the site. At a charge of +2, it has 3 S at 2.67 to 2.72 Å, where S had 3 Sn at 2.57 Å (of which 3 Sn are now 3.26 to 3.90 Å away), and lies 1.3 Å off the site. At a charge of +4, it has 3 S at 2.58 Å, where S had 3 Sn at 2.57 Å (of which 3 Sn are now 3.81 to 3.84 Å away), and lies 1.4 Å off the site.", "At a charge of −2 it or the atoms near it can rearrange, but the best such structure that was found misses being stable by 0.56 eV where it comes nearest: it has 3 Sn at 2.88 Å and 3 S at 3.17 to 3.24 Å, where S had 3 Sn at 2.57 Å, and lies 0.6 Å off the site.", "At a charge of +2 the defect can capture a hole from the valence-band top, which frees 1.43 eV. The atoms then move, by 4.3 amu^½ Å in mass-weighted distance, and give 0.48 eV to phonons, so the emission peaks at 0.95 eV. Of that relaxation, 0.19 eV is the correction for the cell's size, mostly for the ions' polarisation beyond it. The motion and its forces are only those within the cell. By the forces that set off that motion, the phonons' mean energy is 24 meV, and so the Huang–Rhys factor is 20. That makes the band 0.26 eV wide at half its height in the cold, and 0.39 eV at 300 K. The two states' parabolas cross 0.46 eV up, which is the classical barrier to capture without light. Any error in HSE06's gap passes into these energies. This capture is at the level (+3/+2), 1.43 eV above the valence-band top and 0.72 eV below the conduction-band bottom. That isn't among the levels above, since the state at a charge of +3 misses being stable by 0.04 eV where it comes nearest. In that state, with one unpaired electron and 46% of the atoms' spin on one Sn and two S, it has 3 S at 2.62 to 2.65 Å, where S had 3 Sn at 2.57 Å (of which 3 Sn are now 3.51 to 3.87 Å away), and lies 1.3 Å off the site. Stiff modes rule the phonons' mean energy, so the Huang–Rhys factor is a lower bound. In our tests in GaN, this method's emission peaks were 0.15 to 0.9 eV too low.", "Not every starting structure settled in the search for a distortion that traps an electron at a charge of +2, so a lower state at a charge of +1 may have been missed.", "These numbers aren't settled, and are only for information. With the Fermi level at the valence-band top, the formation energy came out at 2.36 eV at a charge of 0 and 7.22 eV at −2. Counted from the valence-band top, the runs put the level (+2/0) at 1.79 eV. In mid-gap the formation energy came out at 0.14 eV.", "With the Fermi level less than 1.04 eV above the valence-band top its energy is below zero, so it would form until it had pushed the Fermi level back.", "The energy at a charge of 0 and the levels beside it aren't settled, since they turn on whether one of its orbitals shifts with a band edge from r²SCAN to HSE06. No charge more positive than +4 was calculated, though it may reach one, so a level may be missing, and the formation energy too high. Only the nearest neighbours are listed, so longer bonds may be left out."]}, "run_times": {"this_property": ["Our DFT code, r²SCAN single point, 2 runs (6 atoms): 9 s (98 k-points) and 13 s (400 k-points) on 4 vCPUs (Intel Xeon).", "Our DFT code, r²SCAN single point with band energies, 4 runs (6 atoms): from 7 s (192 k-points, bands at 4 k-points) to 19 s (98 k-points, bands at 64 k-points) on 4 vCPUs, summing to 45 s.", "Our DFT code, HSE06 single point with band energies (6 atoms, 98 k-points, bands at 4 k-points): 38 s on 16 vCPUs (AMD EPYC).", "Our DFT code, r²SCAN DFPT Γ-point phonons, permittivity and Born charges with their ground state (6 atoms, 192 k-points, further k-points of its own for the field's response): 18 s on 16 vCPUs (AMD EPYC).", "pydefect, finite-size charge corrections, 24 runs: 2 to 3 s each on 4 vCPUs (AMD EPYC), summing to 53 s.", "Its runs, timed or not, include those on the perfect crystal, and any on an element, but not those behind its hull of competing phases."]}}